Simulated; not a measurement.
{"formula": "InGa4", "space_group": "I4/mmm", "property": "orbital make-up of the electronic states", "method": {"name": "r²SCAN, with Löwdin's projections of the states", "program": "our DFT code", "known_error": "In our tests on 61 crystals, our DFT code and VASP agreed within 0.05 eV on a centre and 1 point on a share nine times in ten, but another choice of orbitals often changes a share by 10 to 60% of itself, and typically moves a centre by 0.1 eV, or by 0.3 for an early metal's d and 0.7 for a metal's p."}, "notes": ["Our DFT code projects the states on free atoms' orbitals, made orthogonal by Löwdin's method, and our own script averages over energy, so counts and shares are approximate.", "A shell's centre is the mean energy of the middle 80% of its filled states, over all its element's atoms, and its marks are the means around their 10% and 90% points. Its count includes its share of the bonds, so a formally empty shell has one too.", "Energies are from the Fermi level, and states are counted down to −17 eV. A shell may have gaps between its marks, so its centre is a mean and needn't be a level. Weight in a distant band can pull a mark far out, and the centre too.", "Densities of states are of both spins, and are converged to about 5%, except beside narrow peaks and in dips. Those at the Fermi level are averaged over about 0.1 eV, so beside a steep edge they take in its tail.", "The rest of the states lies in shells that aren't named, such as most elements' outer s, or in no orbital, as between the atoms.", "These states are calculated without spin–orbit coupling, which would split In 5p."], "structure": {"cell": {"a": 4.253, "c": 11.28}, "sites": [["In", "2a", 0, 0, 0], ["Ga", "4d", 0, 0.5, 0.25], ["Ga", "4e", 0, 0, 0.3896]], "relaxed_in": "r²SCAN", "starting_structure": "a calculated one from the Alexandria database"}, "values": {"filled_shells": {"In 5s": {"electrons_per_atom": 1.4, "centre_eV": -3.79, "lower_mark_eV": -7.3, "upper_mark_eV": -0.8}, "In 5p": {"electrons_per_atom": 1.2, "centre_eV": -4.06, "lower_mark_eV": -9.6, "upper_mark_eV": -0.7}, "Ga 4s": {"electrons_per_atom": 1.1, "centre_eV": -6.12, "lower_mark_eV": -10.2, "upper_mark_eV": -1.7}, "Ga 4p": {"electrons_per_atom": 2.0, "centre_eV": -4.02, "lower_mark_eV": -8.9, "upper_mark_eV": -0.8}}, "states_at_the_fermi_level_per_eV_per_atom": 0.34, "mean_states_per_eV_per_atom_in_ranges_from_the_fermi_level": {"−1.5 to 0 eV": 0.35, "−0.3 to 0 eV": 0.33, "0 to 0.3 eV": 0.34, "0 to 1.5 eV": 0.38}, "shares_at_the_fermi_level_percent": {"Ga 4p": 56, "Ga 4s": 17, "In 5p": 13, "In 5s": 11, "the rest": 2}, "states_at_the_fermi_level_per_eV_per_atom_of_its_element": {"In 5s": 0.19, "In 5p": 0.23, "Ga 4s": 0.075, "Ga 4p": 0.24}}, "ground_state": {"method": "r²SCAN", "program": "our DFT code", "energy_above_hull_meV_per_atom": 51, "magnetic_order": "none"}, "notes_on_the_results": {"notes": ["Within 1.5 eV of the Fermi level the density of states, per eV and atom and averaged over about 0.1 eV, is highest (0.49) at +1.25 eV. Within 1.5 eV of the Fermi level it is lowest (0.32) at −0.50 eV.", "The remaining notes are on the crystal's structure and ground state.", "The crystal's relaxation began in space group Fmmm with 5 atoms in the primitive cell, and ended within 0.03 Å of the higher symmetry of space group I4/mmm."]}, "run_times": {"this_property": ["Our DFT code, r²SCAN single point with density of states (5 atoms, 9×9×9 k-mesh, 17×17×17 k-mesh for the density of states): 35 s on 4 vCPUs (AMD EPYC)."]}}